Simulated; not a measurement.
{"formula": "FeBO3", "space_group": "R-3c", "property": "relaxed structure and ground state", "method": {"name": "optB88-vdW", "program": "VASP 6.6.1", "in_general": "The crystal is relaxed with density functional theory in VASP, a plane-wave PAW code, using optB88-vdW, a nonlocal van der Waals functional, with spin. DFT starts from a learned potential's guess (PET-MAD or PET-OMat) where that lies near the starting structure, and from the starting structure too where the guess goes far. A few collinear magnetic orders are tried wherever a moment survives, and the relaxation keeps the starting symmetry unless such an order lowers it. All this is at 0 K, for perfectly ordered crystals, without zero-point energy, spin–orbit coupling or a Hubbard U. VASP gives the energies, forces and stresses, and our own optimiser moves the atoms and the cell, with the stress corrected for the finite cutoff.", "caveats": ["This functional's exchange is a GGA's, which makes a magnetic insulator's gap far too narrow, or closes it. In our test rev-vdW-DF2 gave NiCl₂ 1.0 eV, where HSE06 gave 4.2."]}, "notes": ["This functional's exchange is a GGA's, which makes a magnetic insulator's gap far too narrow, or closes it. In our test rev-vdW-DF2 gave NiCl₂ 1.0 eV, where HSE06 gave 4.2."], "structure": {"cell": {"a": 4.65, "c": 14.483}, "sites": [["Fe", "6b", 0, 0, 0], ["B", "6a", 0, 0, 0.25], ["O", "18e", 0.2977, 0, 0.25]], "relaxed_in": "optB88-vdW", "starting_structure": "a measured one from the Crystallography Open Database", "before_relaxation": {"space_group": "R-3c", "cell": {"a": 4.626, "c": 14.493}, "sites": [["Fe", "6b", 0, 0, 0], ["B", "6a", 0, 0, 0.25], ["O", "18e", 0.2981, 0, 0.25]]}}, "values": {"volume_Å3_per_atom": 9.04, "density_g_per_cm3": 4.21, "formation_energy_eV_per_atom": -2.012, "band_gap_eV": 0.76, "least_direct_gap_eV": 0.76, "magnetic_order": "antiferromagnetic", "net_spin_moment_μB_per_formula_unit": 0.0, "largest_atomic_spin_moment_μB": 3.68}, "measured": ["Measured at an unlisted temperature: a = 4.626 Å and c = 14.493 Å (Diehl, Solid State Communications, 1975; COD 1511131). The relaxed volume is 1.0% larger. In the measured cell, the relaxed fractional coordinates put every atom within 0.01 Å of its measured place."], "notes_on_the_results": {"notes": ["Relaxed FeBO₃: space group R-3c, 10 atoms in the primitive cell, 9.04 Å³ per atom, 4.21 g/cm³", "Neighbours: Fe has 6 O at 2.04 Å [FeO₆ octahedron]. B has 3 O at 1.38 Å. O has 1 B at 1.38 Å and 2 Fe at 2.04 Å. The shortest Fe–Fe distance is 3.61 Å.", "Formation energy: −2.012 eV per atom, from ferromagnetic bcc Fe (space group Im-3m), α-rhombohedral B (space group R-3m) and O₂ molecules.", "Magnetism: antiferromagnetic, with no net moment. Spins are opposed in all of the Fe–Fe pairs at 3.61 Å and in none at 4.65 Å. The spins form alternating (001) layers, 2.4 Å apart. The moments within atomic spheres, whose radii are about 0.4 of each atom's shortest bond and so grow with it, are Fe ±3.68 μB.", "This is the lowest state found from seven collinear starts. On the structure relaxed from parallel spins, rougher runs with fewer k-points give the states these energies in meV per Fe, by the share of Fe–Fe pairs that are opposed: this order (all at 3.63 Å and none at 4.68 Å), −261; 2/3 at 3.63 Å and 2/3 at 4.68 Å, −187; half at 3.63 Å and 2/3 at 4.68 Å, −166; half at 3.63 Å and none at 4.68 Å, −151; parallel, 0. With each relaxed and with the full k-points, this state lies 271 meV per Fe below parallel spins. The list leaves out further states, from −129 up. In the list, the state at 0 is a metal.", "Band gap (optB88-vdW): 0.76 eV, direct, at the zone-boundary point k = (0.5, 0, 0.5). Here k is in the reciprocal axes of the conventional cell."]}, "run_times": {"this_calculation": ["VASP, optB88-vdW single point, 7 runs (10 atoms): from 27 s (196 k-points, light settings) to 2.5 min (245 k-points, spin-polarised) on 16 vCPUs, summing to 8.6 min.", "VASP, optB88-vdW single point, 4 runs (20 atoms, spin-polarised, light settings): from 89 s (98 k-points) to 2.6 min (100 k-points) on 32 vCPUs, summing to 8.1 min.", "The learned potential PET-OMat, finite-difference Hessian to precondition DFT's relaxation, 4 runs (10 atoms): 7 to 9 s each on 4 vCPUs (Intel Xeon), summing to 33 s.", "VASP, optB88-vdW relaxation, 4 runs (10 atoms): from 2.4 min (100 k-points, spin-polarised, 3 steps) to 4.3 min (245 k-points, 5 steps) on 16 vCPUs (Intel Xeon), summing to 14 min.", "VASP, optB88-vdW single point with band energies (10 atoms, 245 k-points, bands at 281 k-points, spin-polarised): 4.9 min on 16 vCPUs (Intel Xeon).", "Together these used 12 vCPU-hours."]}}